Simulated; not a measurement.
{"formula": "Sc5Mg2Pd2Au", "space_group": "P4/mbm", "property": "Bader charges", "method": {"name": "r²SCAN, with Bader's analysis of the density", "program": "our DFT code", "known_error": "In our tests on over 100 crystals, our DFT code's and VASP's mean charges of an element differed by 0.01 e in the median, and by about 0.3 e at most, in perchlorates, where our DFT code's match a calculation with all the electrons."}, "notes": ["A Bader charge is not an oxidation state: in a salt it's usually smaller, and in an alloy it also counts how the atoms share the space.", "Our own script averages the atoms' charges, and gives any maximum of the density on a bond between two like atoms of a non-metal or metalloid to those atoms.", "Electrons between the atoms, as in an electride, count as an atom's unless the density has a maximum there.", "The values leave out spin–orbit coupling."], "structure": {"cell": {"a": 11.257, "c": 3.379}, "sites": [["Sc", "2c", 0, 0.5, 0.5], ["Sc", "8j", 0.069, 0.1959, 0.5], ["Mg", "4g", 0.174, 0.674, 0], ["Pd", "4g", 0.3679, 0.8679, 0], ["Au", "2a", 0, 0, 0]], "relaxed_in": "r²SCAN", "starting_structure": "a calculated one from the Alexandria database"}, "values": {"mean_charges_e": {"Sc": 1.4, "Mg": 0.62, "Pd": -2.85, "Au": -2.52}, "mean_basin_volumes_Å3": {"Sc": 13.7, "Mg": 17.1, "Pd": 37.4, "Au": 36.5}}, "ground_state": {"method": "r²SCAN", "program": "our DFT code", "energy_above_hull_meV_per_atom": 43, "magnetic_order": "none"}, "run_times": {"this_property": ["Our DFT code, r²SCAN single point with Bader charges (20 atoms, 256 k-points): 26 s on 16 vCPUs (Intel Xeon)."]}}